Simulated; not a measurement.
{"film": "amorphous InGaZnO₄ of low density (5.24 g/cm³)", "defect": "one added H", "method": "Plane-wave PAW DFT in VASP 6.6.1, with the potentials In_d, Ga_d_GW, Zn, O and H, at 450 eV, in a periodic amorphous cell of about 72 metal atoms, made self-consistent at the one k-point (¼, ¼, ¼). Each run begins with a rough one in PBEsol, which in a charged cell gives a BRMIX warning, as it starts from neutral atoms. Every run is a single point at a structure that r²SCAN relaxed in our DFT code, in a cell that a learned potential had quenched. A defect's structure is a minimum from a search about one site. It needn't be the lowest there, nor its charge the stable one. The cell has one defect for about 100 O, and a uniform background cancels any charge. Its O are matched to the perfect film's by the least movement, which also names any vacant site, and a distance from the defect is from the nearest of that site and its H. r²SCAN and LAK are meta-GGAs, and HSE06 is a screened hybrid. A shift is a core electron's binding energy, as XPS sees it, less its element's mean in the perfect cell. An initial-state shift has no hole, and is that of the depth of r²SCAN's 1s level, for the metals too. A shift with the hole comes from the cost in total energy of taking an electron from one atom's O 1s, In 3d, Ga 2p or Zn 2p shell and out of the cell, while the valence electrons relax, without spin, and the atoms and the other core electrons are held. That cost less the 1s level's depth is set against its mean over eight O, or two atoms of that metal, drawn at random from the perfect cell, and the difference is added to the initial-state shift. A defect's cell is aligned with the perfect one on the levels of the half of the atoms that lie furthest from the defect. The atoms described are any hydroxyl's O, the nearest metal to any H on metal and, where electrons are trapped, the nearby metal or pair of metals whose spheres gain most s electrons in r²SCAN. Beside an H, those must also match the metals that hold the electrons in our DFT code. If that leaves no O or no metal, the most changed one is added, which is that within 4 Å whose 1s level the defect moves most, up or down. In, Ga and Zn count as bonded to O within 2.65, 2.35 and 2.5 Å, and to H within 2.45, 2.2 and 2.25, and H to O within 1.3.", "film's_making": "The film is modelled by 8 cubic, periodic and stoichiometric cells of 168 atoms, with no surface and no hydrogen of their own. A learned potential cooled each from a melt, at 10 K/ps from 1,900 to 700 K, in a swollen box that it then released, which left it less dense, with wider voids. r²SCAN relaxed the cells to zero pressure, though a cube keeps a shear stress of about 1 GPa, and aged them: it put a vacancy (neutral, and +2) or a proton at each O, or a hydride beside each metal atom, relaxed, undid that and relaxed again, and kept any form that was over 0.04 eV lower with no O–O or metal–metal bond. A wider search can still find lower ones. A sputtered or ALD film isn't made so, and its structure may differ.", "known_errors": "An initial-state shift can have the wrong sign beside a defect: in our first 450 or so defects, r²SCAN's hole added 0.4 to 1.0 eV at a hydroxyl, and took 0.3 to 1.0 eV from a metal with trapped electrons, 0.2 ± 0.1 from a hydride's metal and 0.1 ± 0.2 from an O beside a vacancy. Beside a charged defect that was alone, with no free carriers, the shifts would be roughly 0.2 eV higher for each positive charge and lower for each negative one, which can be 100% of them, and that isn't added. The few drawn atoms leave the zero of the shifts with a hole unsure by about 0.04 eV, or 8% of a shift of 0.5 eV. In five defects' cells, a cutoff of 600 eV or four k-points moved r²SCAN's shifts by at most 0.01 eV, or 2% of their mean size. Between gases, such shifts were within about 5% of those of PySCF with all electrons, though each metal had only two or three gases. No larger cell was tried, and no second code has repeated a film.", "lab_check": "Against hydroxyls' measured O 1s shifts in eight crystalline hydroxides and oxyhydroxides, r²SCAN's were 14% (0.16 eV) off on average, mostly too small, which passes our bar of 25%. LAK's and HSE06's were 12% off. In amorphous InGaZnO₄, ZnGa₂O₄ and ZnAl₂O₄, seven separations of O 1s from a metal's line, less the same in that metal's own oxide, were 92% (0.23 eV) off in r²SCAN, which misses that bar, though the sources themselves scatter by 0.1 to 0.3 eV. The shifts of metal–metal bonds in GaSe and InSe had the right sign and were 33% too small, but are too few for a test. No shift at a vacancy or a hydride was checked.", "series": "XPS shifts: added H atoms in amorphous InGaZnO₄ of low density (5.24 g/cm³)", "cell": {"name": "cell 6, site 162", "atoms_with_no_defect": "In24 Ga24 Zn24 O96", "side_Å": 13.49, "film's_density_g/cm³": 5.24}, "charge": "−1", "hydrogen_is": "a hydroxyl", "atoms_within_4_Å_of_the_defect_or_described_below,_by_their_numbers_in_this_cell,_xyz_in_Å": "H 168: 0.00 0.00 0.00; O 162: 0.09 -0.83 0.55; O 150: 0.24 1.54 -0.30; Zn 57: 2.07 -0.63 0.94; Zn 53: -0.86 -2.22 -0.37; Ga 33: 0.86 2.10 1.31; In 1: -2.11 0.29 1.98; O 157: -1.58 -1.55 -2.01; O 144: 2.27 1.06 1.84; O 134: 2.88 -0.87 -0.94; O 122: -0.54 2.26 2.46; In 3: 1.11 2.99 -1.38; O 117: 1.04 -3.27 -0.57; O 75: -3.51 -0.33 -0.24; Ga 24: 2.11 -2.26 -1.83; O 152: -2.29 2.26 -1.88; O 141: 1.07 -1.64 -3.22; O 89: 2.44 -2.25 1.95; O 138: -3.10 2.11 1.23; Ga 37: 1.30 -3.51 1.29", "about_this_form": ["A wider search in r²SCAN has since found a lower form at this site and charge.", "In r²SCAN this form's highest filled level lies over the conduction edge or within 0.3 eV of it, so in a larger cell the band may take its electrons.", "Its H is bonded as at charge +1, and metals nearby trap the two further electrons. Except in Ga-rich films with no In, such forms nearly always lie over their site's form at +1 in HSE06, even with the Fermi level at the conduction edge."], "atoms": [{"line": "O 1s of atom 162", "is": "a hydroxyl's O", "neighbours_(and_how_many_O_each_metal_has)": "Zn at 1.91 Å (4 O), Zn at 2.03 Å (4 O); H at 1.005 Å", "from_the_defect_Å": 1.0, "in_the_perfect_film": "Zn at 1.89 Å (4 O), Zn at 1.99 Å (4 O), In at 2.08 Å (5 O)", "moved_from_there_Å": 0.43, "initial-state_shift_in_r²SCAN_eV": -0.05, "of_which_the_change_from_the_perfect_film_eV": 0.41, "shift_with_the_hole_eV": {"r²SCAN": 0.28, "LAK": 0.35, "HSE06": 0.2}}, {"line": "In 3d of atom 1", "is": "a metal with a share of the trapped electrons", "neighbours": "O at 2.20 and 2.57 Å; nearest metal In at 3.46 Å", "from_the_defect_Å": 2.91, "in_the_perfect_film": "O at 2.08, 2.08, 2.15, 2.21 and 2.31 Å; nearest metal In at 3.00 Å", "moved_from_there_Å": 2.12, "s_electrons_gained_in_r²SCAN": 0.43, "initial-state_shift_in_r²SCAN_eV": -0.16, "of_which_the_change_from_the_perfect_film_eV": -0.29, "shift_with_the_hole_eV": {"r²SCAN": -0.61, "LAK": -0.55, "HSE06": -0.7}}], "other_atoms_within_4_Å": {"columns": "the atom (and its neighbours), its distance from the defect in Å, its initial-state shift in r²SCAN, and the change in that from the perfect film, in eV", "rows": ["O 150 (InGa, was In2Ga) 1.59 -0.94 -0.81", "Zn 57 (4 O) 2.36 -0.10 0.10", "Zn 53 (4 O) 2.41 0.10 0.04", "Ga 33 (4 O) 2.62 -0.53 -0.17", "O 157 (InGaZn) 2.99 -0.41 -0.35", "O 144 (Ga2Zn) 3.10 -0.01 0.03", "O 134 (Ga2Zn) 3.15 0.54 0.10", "O 122 (In2GaZn, was InGaZn) 3.39 0.07 0.20", "In 3 (5 O) 3.47 0.03 -0.18", "O 117 (InGa2Zn) 3.48 0.74 -0.13", "O 75 (In3, was In4) 3.53 -0.25 -0.58", "Ga 24 (4 O) 3.59 0.44 0.02", "O 152 (In3, was In4) 3.73 -0.82 -0.82", "O 141 (InGa2) 3.76 0.23 -0.01", "O 89 (GaZn2) 3.85 0.20 0.14", "O 138 (In3) 3.95 -0.80 -0.31", "Ga 37 (4 O) 3.96 0.11 0.00"]}, "initial-state_shifts_in_r²SCAN_of_the_cell's_95_O_other_than_a_hydroxyl's": {"mean_change_from_the_perfect_film_of_the_11_within_4_Å_eV": -0.23, "greatest_eV": {"here": 0.94, "at_the_same_sites_in_the_perfect_film": 1.04}, "number_over_+0.8_eV": {"here": 3, "at_the_same_sites_in_the_perfect_film": 4}}, "rough_addition_to_the_shifts_beside_the_defect_if_it_were_alone,_with_no_background_or_free_carriers,_as_a_point_charge_in_the_film's_calculated_static_permittivity_eV": -0.25, "mean_seconds_for_one_hole_on_16_vCPUs,_with_the_last_two_starting_from_r²SCAN's_orbitals": {"the start in PBEsol": 308, "r²SCAN": 458, "LAK": 617, "HSE06": 2875}, "run_times": ["r²SCAN ground state, with core levels and field gradients, in VASP, 2 runs (168 to 169 atoms): 620 to 827 s each on 16 vCPUs (AMD EPYC, Intel Xeon).", "single points with a core hole in r²SCAN, then LAK, then HSE06, in VASP, 2 runs (169 atoms): 3,551 to 4,969 s each on 16 vCPUs (AMD EPYC).", "LAK ground state, with core levels and field gradients, in VASP (169 atoms): 877 s on 16 vCPUs (AMD EPYC).", "HSE06 ground state, with core levels and field gradients, in VASP (169 atoms): 2,968 s on 16 vCPUs (Intel Xeon)."]}